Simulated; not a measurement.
{"formula": "Dy3CuGeS7", "space_group": "P6_3", "property": "orbital make-up of the electronic states", "method": {"name": "r²SCAN, with Löwdin's projections of the states", "program": "our DFT code", "known_error": "In our tests on 61 crystals, our DFT code and VASP agreed within 0.05 eV on a centre and 1 point on a share nine times in ten, but another choice of orbitals often changes a share by 10 to 60% of itself, and typically moves a centre by 0.1 eV, or by 0.3 for an early metal's d and 0.7 for a metal's p."}, "notes": ["Our DFT code projects the states on free atoms' orbitals, made orthogonal by Löwdin's method, and our own script averages over energy, so counts and shares are approximate.", "A shell's centre is the mean energy of the middle 80% of its filled states, over all its element's atoms, and its marks are the means around their 10% and 90% points. Its count includes its share of the bonds, so a formally empty shell has one too.", "Energies are from the valence-band top, and states are counted down to −12 eV, or −17 for Dy 5d, Ge 4s, Ge 4p and S 3p. A shell may have gaps between its marks, so its centre is a mean and needn't be a level. Weight in a distant band can pull a mark far out, and the centre too.", "The shares of the highest filled and the lowest empty state are means over any states that are degenerate with them. Those within 0.3 eV can differ, since a flatter band nearby can outweigh that state.", "The rest of the states lies in shells that aren't named, such as most elements' outer s, or in no orbital, as between the atoms. Most metals' empty p shells aren't projected on, so their neighbours' counts and shares take in part of that weight.", "The d shell of Dy is wide enough to take in part of the neighbours' states, so its weight in the filled states can be too high.", "The remaining notes are on the crystal's structure and ground state.", "Dy is calculated as trivalent, with its 4f electrons held in the core, so their moment and levels are left out. Its PAW file is pslibrary's, regenerated with an added f projector that was set by agreement with VASP.", "r²SCAN puts Cu's and Ag's filled d levels too high, so such a compound's gap is typically 0.6 to 1.1 eV too narrow, and can close."], "structure": {"cell": {"a": 9.822, "c": 5.837}, "sites": [["Dy", "6c", 0.1357, 0.3582, 0], ["Cu", "2a", 0, 0, 0.0665], ["Ge", "2b", "1/3", "2/3", 0.4181], ["S", "2b", "1/3", "2/3", 0.7933], ["S", "6c", 0.1013, 0.2586, 0.5451], ["S", "6c", 0.0982, 0.577, 0.2587]], "relaxed_in": "r²SCAN", "starting_structure": "a calculated one from the Materials Project"}, "values": {"filled_shells": {"Dy 5d": {"electrons_per_atom": 1.8, "centre_eV": null, "lower_mark_eV": null, "upper_mark_eV": -1.0}, "Cu 3d": {"electrons_per_atom": 9.7, "centre_eV": -1.8, "lower_mark_eV": -3.5, "upper_mark_eV": -0.5}, "Ge 4s": {"electrons_per_atom": 1.2, "centre_eV": -10.41, "lower_mark_eV": -14.6, "upper_mark_eV": -6.4}, "Ge 4p": {"electrons_per_atom": 2.2, "centre_eV": null, "lower_mark_eV": null, "upper_mark_eV": -2.7}, "S 3p": {"electrons_per_atom": 4.7, "centre_eV": -2.78, "lower_mark_eV": -4.9, "upper_mark_eV": -0.9}}, "shares_within_0.3_eV_of_the_valence_band_top_percent": {"S 3p": 59, "Cu 3d": 31, "Dy 5d": 7, "the rest": 3}, "shares_within_0.3_eV_of_the_conduction_band_bottom_percent": {"Dy 5d": 38, "S 3p": 28, "Ge 4s": 19, "Ge 4p": 2, "Cu 3d": 1, "the rest": 13}, "shares_of_the_highest_filled_state_percent": {"S 3p": 66, "Cu 3d": 27, "Dy 5d": 4, "the rest": 2}, "shares_of_the_lowest_empty_state_percent": {"S 3p": 33, "Ge 4s": 27, "Dy 5d": 21, "Ge 4p": 2, "the rest": 18}}, "ground_state": {"method": "r²SCAN", "program": "our DFT code", "energy_above_hull_meV_per_atom": 0, "magnetic_order_without_4f_moments": "none"}, "notes_on_the_results": {"notes": ["Part of Dy 5d lies far down, among the s bands, which pull its lower mark down to −12.2 eV, and can pull its centre too, which comes out at −3.86 eV, so neither is given as a value.", "Part of Ge 4p lies far down, among the s bands, which pull its lower mark down to −13.0 eV, and can pull its centre too, which comes out at −6.92 eV, so neither is given as a value."]}, "run_times": {"this_property": ["Our DFT code, r²SCAN single point with density of states (24 atoms, 45 k-points, 490-point k-mesh for the density of states): 59 s on 16 vCPUs (AMD EPYC)."]}}